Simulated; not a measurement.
{"formula": "Ni3PdPt3", "space_group": "R-3", "property": "band gap", "method": {"name": "HSE06, without phonons or spin–orbit coupling", "program": "dft", "known_error": "In our tests HSE06 closed several narrow gaps, of up to 0.3 eV, and an optical one of 0.75 eV. A zero can also be false where the real crystal has a lower symmetry."}, "notes": ["The remaining notes are on the crystal's structure and ground state.", "r²SCAN can give a metal moments that are too large, or that the real one lacks, and can choose the wrong order."], "values": {"band_gap_eV": 0.0}, "structure": {"cell": {"a": 7.084, "c": 13.008}, "sites": [["Ni", "18f", 0.0427, 0.2301, 0.4199], ["Pd", "6c", 0, 0, 0.2568], ["Pt", "18f", 0.035, 0.2449, 0.9167]], "relaxed_in": "r²SCAN", "starting_structure": "a calculated one from the Alexandria database"}, "ground_state": {"method": "r²SCAN", "program": "dft", "energy_above_hull_meV_per_atom": 54, "band_gap_eV": 0.0, "band_gap_with_spin_orbit_eV": 0.0, "magnetic_order": "ferromagnetic"}, "notes_on_the_results": {"notes": ["Neither spin has a gap at the Fermi level in HSE06."]}, "run_times": {"this_property": ["HSE06 single point with band energies (14 atoms, 80 k-points, bands at 10 k-points, spin-polarised): 3.7 min on 16 vCPUs (Intel Xeon).", "HSE06 single point (14 atoms, 80 k-points, spin-polarised): 2.0 min on 16 vCPUs (Intel Xeon).", "Together these used 91 vCPU-minutes."]}}